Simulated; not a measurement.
{"formula": "Ce3ZrO7", "space_group": "Cmcm", "property": "band gap", "method": {"name": "HSE06, without phonons or spin–orbit coupling", "program": "dft", "known_error": "We have no test on such magnets, and in our tests on 44 magnetic insulators of 3d metals HSE06 missed the measured gap by 0.7 eV on average."}, "notes": ["Coordinates of k are in the reciprocal axes of the conventional cell.", "The remaining notes are on the crystal's structure and ground state.", "r²SCAN+U can choose the wrong magnetic order, or give one to a crystal that really has none."], "caution": "The crystal's structure or ground state is in some doubt; see the notes after the results.", "values": {"band_gap_eV": 0.42, "gap_type": "direct", "valence_top_at": "zone-boundary point k = (0.5, 0.5, 0)", "conduction_bottom_at": "zone-boundary point k = (0.5, 0.5, 0)", "least_direct_gap_eV": 0.42, "sizes_of_the_largest_moments_within_atomic_spheres_μB": {"Ce": 0.94}}, "structure": {"cell": {"a": 7.705, "b": 10.873, "c": 7.713}, "sites": [["Ce", "4a", 0, 0, 0], ["Ce", "8g", 0.234, 0.2646, 0.25], ["Zr", "4b", 0, 0.5, 0], ["O", "4c", 0, 0.1382, 0.25], ["O", "4c", 0, 0.4238, 0.25], ["O", "4c", 0, 0.8687, 0.25], ["O", "16h", 0.2064, 0.3745, 0.531]], "relaxed_in": "r²SCAN+U (U = 1 eV on Ce)", "starting_structure": "a calculated one from the Alexandria database"}, "ground_state": {"method": "r²SCAN+U", "program": "dft", "energy_above_hull_meV_per_atom": 6, "band_gap_eV": 0.0, "magnetic_order": "ferromagnetic", "kind_of_order_is_decided_in_this_method": false}, "notes_on_the_results": {"notes": ["Both edges belong to the majority spin.", "The remaining notes are on the crystal's structure and ground state.", "The magnetic order is undecided, since the lowest states are too close to rank with confidence.", "The ground state's Fermi level lies less than 0.1 eV below a gap of about 1.1 eV, with 2 holes between them for every 22 atoms.", "The crystal comes out as a metal with its U, which suits insulators: a U favours moments, and an order of charges or orbitals that would open a gap can be missed."]}, "run_times": {"this_property": ["HSE06 single point with band energies, with its SCF unconverged, 2 runs (22 atoms, 48 k-points, bands at 8 k-points, spin-polarised): 3.0 to 5.1 min each on 16 vCPUs (Intel Xeon).", "PBEsol+U single point, 2 runs (22 atoms, 8 k-points, spin-polarised): 33 to 96 s each on 4 vCPUs (Intel Xeon).", "PBEsol+U search for the lowest filling of the orbitals (22 atoms, 8 k-points, spin-polarised, light settings): 6.1 min on 4 vCPUs (Intel Xeon).", "HSE06 single point with band energies, 2 runs (22 atoms, 48 k-points, bands at 8 k-points, spin-polarised): 11 to 13 min each on 32 vCPUs (Intel Xeon).", "Together these used 16 vCPU-hours."]}}